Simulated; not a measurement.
{"formula": "Sr4RhI3", "space_group": "P2/c", "property": "orbital make-up of the electronic states", "method": {"name": "r²SCAN+rVV10, with Löwdin's projections of the states", "program": "our DFT code", "known_error": "In our tests on 61 crystals, our DFT code and VASP agreed within 0.05 eV on a centre and 1 point on a share nine times in ten, but another choice of orbitals often changes a share by 10 to 60% of itself, and typically moves a centre by 0.1 eV, or by 0.3 for an early metal's d and 0.7 for a metal's p."}, "notes": ["Our DFT code projects the states on free atoms' orbitals, made orthogonal by Löwdin's method, and our own script averages over energy, so counts and shares are approximate.", "A shell's centre is the mean energy of the middle 80% of its filled states, over all its element's atoms, and its marks are the means around their 10% and 90% points. Its count includes its share of the bonds, so a formally empty shell has one too.", "Energies are from the Fermi level, and states are counted down to −12 eV, or −17 for I 5p. A shell may have gaps between its marks, so its centre is a mean and needn't be a level. Weight in a distant band can pull a mark far out, and the centre too.", "Densities of states are of both spins, and are converged to about 5%, except beside narrow peaks and in dips. Those at the Fermi level are averaged over about 0.1 eV, so beside a steep edge they take in its tail.", "The rest of the states lies in shells that aren't named, such as most elements' outer s, or in no orbital, as between the atoms. Most metals' empty p shells aren't projected on, so their neighbours' counts and shares take in part of that weight.", "The empty d shell of Sr is projected on for the shares, and not for the counts.", "The d shell of Sr is wide enough to take in part of the neighbours' states, so its weight at the Fermi level can be too high.", "These states are calculated without spin–orbit coupling, which would split I 5p."], "structure": {"cell": {"a": 8.519, "b": 9.601, "c": 7.76, "beta": 108.53}, "sites": [["Sr", "4g", 0.1983, 0.1009, 0.4907], ["Sr", "4g", 0.2138, 0.3212, 0.957], ["Rh", "2e", 0, 0.8856, 0.25], ["I", "2e", 0, 0.3998, 0.25], ["I", "2f", 0.5, 0.1276, 0.25], ["I", "2f", 0.5, 0.6029, 0.25]], "relaxed_in": "r²SCAN+rVV10", "starting_structure": "a calculated one from the Alexandria database"}, "values": {"filled_shells": {"Rh 4d": {"electrons_per_atom": 9.1, "centre_eV": -1.93, "lower_mark_eV": -2.2, "upper_mark_eV": -1.7}, "I 5p": {"electrons_per_atom": 5.7, "centre_eV": -5.45, "lower_mark_eV": -6.1, "upper_mark_eV": -4.7}}, "states_at_the_fermi_level_per_eV_per_atom": 0.36, "mean_states_per_eV_per_atom_in_ranges_from_the_fermi_level": {"−1.5 to 0 eV": 0.17, "−0.3 to 0 eV": 0.63, "0 to 0.3 eV": 0.38, "0 to 1.5 eV": 0.63}, "shares_at_the_fermi_level_percent": {"Sr 4d": 61, "I 5p": 5, "Rh 4d": 2, "the rest": 31}, "states_at_the_fermi_level_per_eV_per_atom_of_its_element": {"Sr 4d": 0.44, "Rh 4d": 0.057, "I 5p": 0.051}}, "ground_state": {"method": "r²SCAN+rVV10", "program": "our DFT code", "energy_above_hull_meV_per_atom": 25, "magnetic_order": "none"}, "notes_on_the_results": {"notes": ["Within 1.5 eV of the Fermi level the density of states, per eV and atom and averaged over about 0.1 eV, is highest (1.09) at +1.35 eV. Unaveraged, it is under 0.002, as in a gap or a very light band, from about −1.42 to −0.57 eV."]}, "run_times": {"this_property": ["Our DFT code, r²SCAN+rVV10 single point with density of states, 2 runs (16 atoms, 100 k-points, 504-point k-mesh for the density of states): 2.0 to 2.5 min each on 16 vCPUs (Intel Xeon).", "Of these, the runs added for the analysis of the shells (methods run: r²SCAN+rVV10) used 39 vCPU-minutes.", "Of these, the runs added for the analysis of the Fermi level (methods run: r²SCAN+rVV10) used 33 vCPU-minutes.", "A calculation may also rest on runs that weren't added for it."]}}